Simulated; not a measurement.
{"formula": "MgAu2HF11", "space_group": "P2_1/c", "property": "Mössbauer parameters", "of": {"nucleus": "197Au"}, "method": {"name": "r²SCAN+rVV10", "program": "dft", "known_error": "Those of linear gold(I) were 11 to 38% too small, and those of square-planar gold(III) up to 1.9 mm/s off, most of all where the measured one is near zero."}, "notes": ["Spin–orbit coupling is left out, which can move the gradients at and beside Au. In our tests it moved some heavy elements' by next to nothing, and Bi's in Bi₂Se₃ by over half.", "Where the asymmetry is near 1, the signs and Vzz's axis say little.", "The remaining notes are on the crystal's structure and ground state.", "In our tests on compounds of Rh, Ir, Pd, Pt or Au with oxygen or a halogen, the gap in r²SCAN+rVV10 was typically 30 to 50% narrower than HSE06's, which may itself be too wide.", "With spin–orbit coupling a gap in r²SCAN+rVV10 is usually too narrow, so it needn't be nearer the real one than the gap without."], "caution": "The crystal's structure or ground state is in some doubt; see the notes after the results.", "values": {"sites": {"Au1": {"isomer_shift_mm_per_s": null, "quadrupole_splitting_mm_per_s": -1.01, "Vzz_1e21_V_per_m2": -8.55, "asymmetry": 0.85, "Vzz_axis": "towards a neighbouring F"}, "Au2": {"isomer_shift_mm_per_s": null, "quadrupole_splitting_mm_per_s": -3.29, "Vzz_1e21_V_per_m2": -31.0, "asymmetry": 0.04, "Vzz_axis": "at 89° to its shortest bond (to F)"}}}, "structure": {"cell": {"a": 5.28, "b": 15.342, "c": 10.131, "beta": 90.61}, "sites": [["Mg", "4e", 0.0271, 0.2319, 0.1062], ["Au", "4e", 0.2695, 0.0228, 0.2447], ["Au", "4e", 0.4737, 0.7178, 0.6426], ["H", "4e", 0.0157, 0.5916, 0.9288], ["F", "4e", -0.0216, 0.1499, 0.5317], ["F", "4e", 0.0075, 0.5072, 0.8699], ["F", "4e", 0.0437, 0.11, 0.1716], ["F", "4e", 0.1577, 0.7399, 0.7306], ["F", "4e", 0.1334, 0.562, 0.6268], ["F", "4e", 0.2144, 0.1948, 0.9479], ["F", "4e", 0.2959, 0.702, 0.4779], ["F", "4e", 0.3445, 0.2326, 0.6921], ["F", "4e", 0.407, 0.1076, 0.3642], ["F", "4e", 0.4789, 0.5523, 0.3777], ["F", "4e", 0.4794, 0.5648, 0.8179]], "relaxed_in": "r²SCAN+rVV10", "starting_structure": "a calculated one from the Materials Project"}, "ground_state": {"method": "r²SCAN+rVV10", "program": "dft", "energy_above_hull_meV_per_atom": 5, "magnetic_order": "none"}, "notes_on_the_results": {"notes": ["The parameters are for atoms at rest. Velocities are for the γ ray of 77.3 keV. The splitting has the sign of eQVzz, for the ground level's tabulated quadrupole moment Q of +547 mb (Stone, IAEA, INDC(NDS)-0833, 2021). A site's number counts its element's sites in the structure's order.", "At Au1 the isomer shift comes out as +0.58 mm/s.", "At Au2 the isomer shift comes out as −1.28 mm/s.", "By Löwdin's projections in the DFT code, Au1's d orbitals hold 8.22 electrons, and dxy + dx²−y² − (dxz + dyz)/2 − dz² is −0.03, with z along the axis of Vzz; Au2's d orbitals hold 8.78 electrons, and dxy + dx²−y² − (dxz + dyz)/2 − dz² is −0.95, with z along the axis of Vzz. These counts move charge from anions to cations, so they compare only between sites with like neighbours, and to about 0.03 electron. A positive imbalance makes Vzz more positive, but uneven p orbitals, which aren't counted, often outweigh it.", "The isomer shift is against a source in Pt, from the density at the nucleus by a straight line that is fitted to the measured shifts of 12 sites. It misses those by nearly a fifth of their range, so the shift isn't given as a value.", "The remaining notes are on the crystal's structure and ground state.", "The ground state's band edges weren't searched for again with spin–orbit coupling, so its gap with that may be too wide."]}, "run_times": {"this_property": ["r²SCAN+rVV10 single point with electric field gradients (60 atoms, 48 k-points): 64 s on 4 vCPUs (Intel Xeon).", "r²SCAN+rVV10 single point (60 atoms, 48 k-points): 92 s on 16 vCPUs (Intel Xeon).", "Together these used 29 vCPU-minutes."]}}